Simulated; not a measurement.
{"formula": "KCeTe4", "space_group": "P4/nbm", "property": "electric field gradients and quadrupole couplings", "method": {"name": "r²SCAN+rVV10", "program": "dft", "known_error": "In our tests on 74 crystals, none a known magnet or with a U, 83 quadrupole couplings lay typically 10% from the measured ones, but small ones can be far off, and in four salts with nearly degenerate d orbitals Fe's Mössbauer splittings were mostly 1.6 to 3 times too large."}, "notes": ["The gradients are for atoms at rest. Vzz is the tensor's principal value of largest size. A coupling is the size of eQVzz/h, for the isotope's tabulated quadrupole moment Q (Stone, IAEA, INDC(NDS)-0833, 2021).", "Spin–orbit coupling is left out, which can move the gradients at and beside Ce and Te. In our tests it moved some heavy elements' by next to nothing, and Bi's in Bi₂Se₃ by over half.", "The gradients are those of the magnetic state, whose order, uneven filling of the orbitals or slight distortion can give a site a gradient or an asymmetry that the structure's symmetry forbids. Where it makes a site's atoms differ, the largest is given. An NQR line leaves out the hyperfine field of that order, which would split it.", "The remaining notes are on the crystal's structure and ground state.", "r²SCAN leaves the 4f electron of trivalent Ce at the Fermi level, which can make an insulator a metal. A partly filled 4f shell has several states in r²SCAN, and a calculation can end in one that is up to 0.1 eV per atom above the lowest.", "The ground state leaves out spin–orbit coupling, which may narrow or close its gap.", "Beside the open 4f shell of trivalent Ce, Eu or Yb, the gap in r²SCAN+rVV10 usually opens at the 4f levels, and was 4 to 8 times too narrow in our tests on five oxides.", "r²SCAN+rVV10 can choose the wrong magnetic order, or give one to a crystal that really has none."], "caution": "The crystal's structure or ground state is in some doubt; see the notes after the results.", "values": {"sites": {"K": {"Vzz_1e21_V_per_m2": -0.32, "asymmetry": 0.0, "Vzz_axis": "along c", "isotope": "39K", "quadrupole_coupling_size_MHz": 0.472, "highest_NQR_line_MHz": 0.236}, "Ce": {"Vzz_1e21_V_per_m2": null}, "Te": {"Vzz_1e21_V_per_m2": 71.6, "asymmetry": 0.16}}}, "structure": {"origin_choice": 2, "cell": {"a": 6.948, "c": 8.696}, "sites": [["K", "2a", 0.25, 0.25, 0], ["Ce", "2b", 0.25, 0.25, 0.5], ["Te", "8m", 0.1079, 0.8921, 0.2801]], "relaxed_in": "r²SCAN+rVV10", "starting_structure": "a calculated one from the Open Quantum Materials Database"}, "ground_state": {"method": "r²SCAN+rVV10", "program": "dft", "energy_above_hull_meV_per_atom": 8, "magnetic_order": "ferromagnetic", "kind_of_order_is_decided_in_this_method": false}, "notes_on_the_results": {"notes": ["In 10²¹ V/m², Vzz comes out as +2.2 (asymmetry 0.00) at Ce. That isn't given as a value, since the f shell may be partly filled, and this calculation can't be relied on for which of its orbitals are filled.", "The remaining notes are on the crystal's structure and ground state.", "The magnetic order is undecided, since the lowest states are too close to rank with confidence."]}, "run_times": {"this_property": ["r²SCAN+rVV10 single point with electric field gradients (12 atoms, 128 k-points, spin-polarised): 21 s on 16 vCPUs (AMD EPYC)."]}}